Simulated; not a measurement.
{"conductor": "Mo (bcc)", "boundary": "Σ31 (651)[-111] symmetric tilt boundary", "disorientation_deg": 17.9, "series": ["The resistance of grain boundaries in Mo (bcc): symmetric tilt about [-111]", "The resistance of the Σ31 (651)[-111] symmetric tilt boundary in cubic conductors"], "method": "Landauer transmission at zero bias between two semi-infinite perfect crystals, from plane-wave PAW DFT in our DFT code, in r²SCAN, PBEsol and LAK (the meta-GGA of Lebeda, Aschebrock and Kümmel), all on one structure. The junction's potential comes from a slab of 136 atoms, with about 15 Å or more of each crystal, k-points that span 38 Å or more, a Gaussian smearing of 0.1 eV and no search for lower electronic states. The program then solved that slab again with Fermi–Dirac occupations at 300 K, on k-points that it chose for an error of 1% in the resistance (146 inequivalent ones in r²SCAN, where the table of runs counts the first run's). Each crystal's potential comes from a bulk run of its own. The plane waves fade out smoothly around 450 eV in r²SCAN, 300 eV in PBEsol and 570 eV in LAK. The conductance per area, G, is averaged over the electrons' energies at 300 K, with the atoms at rest, and is summed over 861 inequivalent k-points in r²SCAN, which the program refined. With G₁ and G₂ the perfect crystals' ballistic conductances, the specific resistance is 1/G − (1/G₁ + 1/G₂)/2, a formula that takes the arriving electrons' directions to be randomised. 1 fΩ m² is 10⁻¹⁵ Ω m².", "structure_found_by": "The clean boundary is flat, ordered and at 0 K. 1,314 trials on interatomic potentials, ranked by the learned potential PET-MAD, proposed its forms. r²SCAN relaxed the best in a periodic bicrystal, whose boundaries are about 13 Å apart, and this is the lowest that ended soundly, or the simplest that ties with it. It was then set between two perfect crystals at r²SCAN's lattice, which were held at the offset of that bicrystal's grains, and r²SCAN relaxed the 25 Å between them again, in a slab with about 7 Å or more of each.", "tests": "On 15 ordered grain boundaries in 11 conductors, 25 Å of each crystal in the slab changed the resistance by at most 0.5%. Relaxing a region about 10 Å thicker around each of those boundaries changed its resistance by at most 2%. As a second code, SIESTA with TBtrans repeated 200 of our smaller ordered boundaries in PBEsol, on the same structures and by the same formula. Of those, 95 had a guest, and 183 were drawn at random. It gave no result on 2 more. Our DFT code's whole resistance differed from SIESTA's by a median 1.3%, and by at most 20%.", "lab_check": "This method missed its lab check. As a share of what measured polycrystals show for each boundary crossed, which is itself uncertain by up to twofold, the median resistance of clean coincidence boundaries was about 90% in Al, 20% in Cu and 20% in Ni. Against less certain measurements it was about 50% in Au and 80% in Mo. Aluminium's coherent twin resisted 9 times as much as in its one measurement, in each of two programs. Earlier studies by this method missed too, as real boundaries in bulk metals resisted more than the calculated ones.", "doubts": ["Some of these results are doubtful; see the notes after them."], "results": {"r²SCAN": {"specific_resistance_fOhm_m2": 0.628, "conductance_per_fOhm_m2": 0.6751, "perfect_crystal's_ballistic_conductance_per_fOhm_m2": 1.17, "percent_of_channels_reflected": 42.4, "program's_estimate_of_the_k_sum's_error_in_the_conductance_percent": 0.7}, "PBEsol": {"specific_resistance_fOhm_m2": 0.605, "conductance_per_fOhm_m2": 0.7006, "perfect_crystal's_ballistic_conductance_per_fOhm_m2": 1.22, "percent_of_channels_reflected": 42.4, "program's_estimate_of_the_k_sum's_error_in_the_conductance_percent": 0.7}, "LAK": {"specific_resistance_fOhm_m2": 0.656, "conductance_per_fOhm_m2": 0.6478, "perfect_crystal's_ballistic_conductance_per_fOhm_m2": 1.13, "percent_of_channels_reflected": 42.5, "program's_estimate_of_the_k_sum's_error_in_the_conductance_percent": 0.8}}, "range_across_methods_as_percent_of_their_mean": 8.1, "resistivity_that_one_such_boundary_across_a_line_every_10_nm_would_add_uOhm_cm": {"r²SCAN": 6.28, "PBEsol": 6.05, "LAK": 6.56}, "copper_calculated_likewise": {"boundary": "Σ5 (210)[001] symmetric tilt boundary", "specific_resistance_fOhm_m2": {"r²SCAN": 0.142, "PBEsol": 0.14, "LAK": 0.146}, "this_boundary's_over_that": {"r²SCAN": 4.4, "PBEsol": 4.3, "LAK": 4.5}}, "the_boundary": {"about": "In r²SCAN, for the clean boundary in the periodic bicrystal. A bond joins atoms within 3.8 Å. An atom is disturbed if its neighbours lie, as a root mean square, over a tenth of the shortest bond from their places in either grain.", "lattice_constants_A": [3.151, 3.151, 3.151], "energy_J_m2": 1.801, "excess_volume_A3_per_A2": 0.21, "repeat's_area_A2": 39.1, "the_boundary's_plane_is": "a glide plane", "disturbed_atoms_per_nm2": 25.6, "net_bonds_missing_per_nm2": 5.1, "shortest_distances_A": {"bicrystal": {"Mo–Mo": 2.48}, "bulk": {"Mo–Mo": 2.73}}}, "its_electrons": {"method": "r²SCAN", "percent_reflected_at_0.15_eV_below_the_Fermi_level_at_it_and_0.15_eV_above": [41, 42, 44], "least_and_most_Bader_charge_e": {"between_the_crystals": {"Mo": [-0.14, 0.09]}, "in_the_lower_crystal": {"Mo": 0.01}}}, "structure": {"repeat_in_the_plane_A": [[2.7287, 0.0, 0.0], [-0.9096, 14.3236, 0.0]], "lower_crystal": {"fills_the_heights_below_A": 0.105, "vectors_A": [[2.7287, 0.0, 0.0], [-0.9096, 14.3236, 0.0], [-0.9096, 2.5413, 0.4001]], "atoms_A": [["Mo", 0.682, 10.743, 6.307]]}, "atoms_between_A": [["Mo", 1.602, 1.267, 0.31], ["Mo", 0.688, 3.806, 0.702], ["Mo", -0.226, 6.345, 1.101], ["Mo", 1.582, 8.89, 1.503], ["Mo", 0.67, 11.434, 1.908], ["Mo", -0.233, 13.969, 2.315], ["Mo", 2.501, 2.178, 2.71], ["Mo", 1.601, 4.717, 3.095], ["Mo", 0.683, 7.273, 3.488], ["Mo", -0.237, 9.825, 3.902], ["Mo", 1.578, 12.369, 4.326], ["Mo", 1.587, 0.569, 4.734], ["Mo", 0.692, 3.089, 5.112], ["Mo", -0.216, 5.638, 5.47], ["Mo", 1.595, 8.204, 5.872], ["Mo", 0.662, 10.759, 6.303], ["Mo", -0.249, 13.291, 6.759], ["Mo", 2.501, 1.485, 7.166], ["Mo", 1.621, 4.008, 7.487], ["Mo", 0.711, 6.566, 7.821], ["Mo", -0.238, 9.143, 8.261], ["Mo", 1.548, 11.642, 8.725], ["Mo", 0.65, 14.237, 9.218], ["Mo", 0.711, 2.435, 9.603], ["Mo", -0.148, 4.959, 9.807], ["Mo", 1.664, 7.565, 10.14], ["Mo", 0.572, 9.923, 10.821], ["Mo", -0.375, 12.456, 11.042], ["Mo", 2.505, 0.969, 11.731], ["Mo", 0.845, 6.133, 11.989], ["Mo", 1.745, 3.57, 12.004], ["Mo", 1.29, 10.732, 13.225], ["Mo", 0.39, 13.295, 13.24], ["Mo", 2.05, 8.131, 13.498], ["Mo", 0.08, 5.294, 14.187], ["Mo", 1.027, 2.762, 14.409], ["Mo", 2.119, 0.403, 15.089], ["Mo", -0.603, 12.121, 15.422], ["Mo", 0.256, 9.597, 15.626], ["Mo", 1.105, 7.075, 16.011], ["Mo", 2.002, 4.48, 16.504], ["Mo", 0.217, 1.981, 16.968], ["Mo", 0.257, 13.728, 17.408], ["Mo", 1.166, 11.17, 17.742], ["Mo", 2.047, 8.647, 18.063], ["Mo", 0.206, 6.13, 18.47], ["Mo", 1.117, 3.597, 18.926], ["Mo", 2.05, 1.042, 19.358], ["Mo", -0.671, 12.8, 19.759], ["Mo", 0.237, 10.251, 20.117], ["Mo", 1.132, 7.731, 20.496], ["Mo", 2.033, 5.207, 20.903], ["Mo", 0.217, 2.664, 21.327], ["Mo", 1.138, 0.111, 21.742], ["Mo", 1.147, 11.879, 22.134], ["Mo", 2.046, 9.34, 22.519], ["Mo", 0.221, 6.807, 22.915], ["Mo", 1.125, 4.272, 23.321], ["Mo", 2.036, 1.728, 23.726], ["Mo", -0.681, 13.506, 24.128], ["Mo", 0.233, 10.968, 24.527], ["Mo", 1.147, 8.429, 24.919]], "upper_crystal": {"fills_the_heights_above_A": 25.124, "vectors_A": [[-2.7287, 0.0, 0.0], [0.9096, -14.3236, 0.0], [0.9096, -2.5413, 0.4001]], "atoms_A": [["Mo", 1.137, 3.581, 18.922]]}}, "notes_on_the_results": {"doubts": ["In the transmission's longer slab r²SCAN leaves a force of 0.12 eV/Å on a relaxed atom."]}, "run_times": ["r²SCAN relaxation between two leads, in our DFT code (96 atoms): 16 s on one H100.", "r²SCAN transmission in our DFT code (136 atoms): 361 s on one H200.", "PBEsol transmission in our DFT code (136 atoms): 249 s on one H200.", "LAK transmission in our DFT code (136 atoms): 464 s on one H200."]}